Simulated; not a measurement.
{"formula": "TmOI", "space_group": "P4/nmm", "property": "lattice thermal conductivity", "of": {"temperature_K": 300}, "method": {"name": "the phonons' Boltzmann equation with three-phonon, four-phonon and isotope scattering, and wave-like tunnelling between branches, on forces from r²SCAN+rVV10", "program": "Our DFT code, phono3py 4.13 and FourPhonon 1.3, with our own scripts for the force constants", "known_error": "In our test of r²SCAN+rVV10 near 300 K on 14 crystals of layers or chains, and none of molecules, it was typically a factor of 1.4 from the measured value, and mostly too high."}, "notes": ["The conductivity is a mean over directions, for the perfect lattice as it is at 0 K, whether or not that survives to this temperature.", "The force constants were fitted to the forces in 108 randomly displaced supercells, with Born charges found by perturbation theory in our DFT code with r²SCAN.", "Across weak bonds the value is the least sure: in three layered crystals, other random supercells moved it by 11 to 24%, and the ratio of the best direction to the worst by up to 37%.", "The strongest bonds set the cubic forces' share, which says little of a loosely held atom.", "The carriers' medians are weighted by the heat that each mode carries, and that of the free path needn't be the product of the other two. These medians follow whichever modes still carry the heat, so more scattering can raise them.", "The carriers' speed along a direction is only its part that way, and the figures that name no direction are of the mean.", "Branches are counted from the lowest at each wavevector.", "The phonons' mesh has 2,023 wavevectors, and a listed mode's share of the heat is that of all its equivalent wavevectors together. The modes nearest Γ also stand for the longer waves that the mesh misses, so their shares, and those of the lowest frequencies, depend on the mesh.", "Tunnelling between branches is in the conductivity, and is left out of the shares of the heat and of the medians.", "The grains' walls are taken to scatter every phonon. The values by axis within one grain include tunnelling.", "The 4f levels of Tm, which scatter phonons and hold heat in a real crystal, are left out.", "Wavevectors q are in the reciprocal axes of the conventional cell.", "Our tests of these vibrations against measurement had no crystal with a partly filled 4f shell in the core.", "The values leave out spin–orbit coupling.", "The remaining notes are on the crystal's structure and ground state.", "Tm is calculated as trivalent, with its 4f electrons held in the core, so their moment and levels are left out. Its PAW file is pslibrary's, regenerated with an added f projector that was set by agreement with VASP.", "Tm's empty 4f level may really lie below the conduction band, and narrow the gap.", "The gap in r²SCAN+rVV10 is usually too narrow, unless a real 4f level lies inside it.", "With spin–orbit coupling a gap in r²SCAN+rVV10 is usually too narrow, so it needn't be nearer the real one than the gap without.", "The ground state's values with spin–orbit coupling are our DFT code's without it, plus the changes that VASP finds in r²SCAN, since our DFT code can't add it with our PAW files that hold 4f electrons in the core."], "caution": "Some of these results are doubtful; see the notes after them.", "values": {"conductivity_W_per_m_K": 6.0, "conductivity_by_axis_W_per_m_K": {"a": 8.6, "b": 8.6, "c": 0.65}, "isotopically_pure_conductivity_W_per_m_K": 6.0, "conductivity_in_100_nm_grains_W_per_m_K": 4.4, "conductivity_by_axis_within_one_100_nm_grain_W_per_m_K": {"a": 6.5, "b": 6.5, "c": 0.38}, "frequency_below_which_heat_is_carried_in_100_nm_grains_cm-1": {"50%": 74, "90%": 432}, "percent_of_heat_by_the_lowest_three_branches_in_100_nm_grains": 52, "lattice_thermal_diffusivity_mm2_per_s": 3.7, "isochoric_heat_capacity_MJ_per_m3_K": 1.6, "heat_carriers": {"median_free_path_nm": 13, "median_speed_km_per_s": 2.2, "median_lifetime_ps": 6.3, "percent_of_heat_capacity_that_carries_half_the_heat": 5.4}, "heat_carriers_along_the_best_direction": {"median_speed_km_per_s": 1.9, "median_lifetime_ps": 6.1, "percent_of_heat_capacity_that_carries_half_the_heat": 3.7}, "heat_carriers_along_the_worst_direction": {"median_speed_km_per_s": 1.2, "median_lifetime_ps": 46, "percent_of_heat_capacity_that_carries_half_the_heat": 0.09}, "frequency_below_which_heat_is_carried_cm-1": {"50%": 61, "90%": 413}, "percent_of_heat_by_frequency_cm-1": {"0 to 50": 43, "50 to 100": 33, "100 to 150": 6, "150 to 200": 3, "200 to 250": 0, "250 to 300": 0, "300 to 350": 0, "350 to 400": 3, "400 to 450": 6, "450 to 500": 3, "over 500": 2}, "percent_of_heat_by_branch": {"1": 13, "2": 22, "3": 26, "4": 5, "5": 3, "6": 4, "7 to 18": 26}, "modes_that_carry_the_most_heat": [{"branch": 3, "at": "q = (1/17, 0, 1/7)", "equivalent_wavevectors": 8, "frequency_cm-1": 24, "speed_km_per_s": 4.1, "lifetime_ps": 64, "percent_of_heat": 3.5}, {"branch": 3, "at": "q = (1/17, 0, 0)", "equivalent_wavevectors": 4, "frequency_cm-1": 22, "speed_km_per_s": 4.3, "lifetime_ps": 95, "percent_of_heat": 3.3}, {"branch": 3, "at": "q = (1/17, 0, 2/7)", "equivalent_wavevectors": 8, "frequency_cm-1": 26, "speed_km_per_s": 3.4, "lifetime_ps": 46, "percent_of_heat": 1.4}, {"branch": 3, "at": "q = (1/17, 1/17, 1/7)", "equivalent_wavevectors": 8, "frequency_cm-1": 31, "speed_km_per_s": 3.7, "lifetime_ps": 35, "percent_of_heat": 1.4}, {"branch": 2, "at": "q = (1/17, 1/17, 1/7)", "equivalent_wavevectors": 8, "frequency_cm-1": 21, "speed_km_per_s": 2.6, "lifetime_ps": 67, "percent_of_heat": 1.3}, {"branch": 2, "at": "q = (1/17, 0, 0)", "equivalent_wavevectors": 4, "frequency_cm-1": 12, "speed_km_per_s": 2.3, "lifetime_ps": 98, "percent_of_heat": 1.0}, {"branch": 2, "at": "q = (1/17, 1/17, 0)", "equivalent_wavevectors": 4, "frequency_cm-1": 20, "speed_km_per_s": 2.7, "lifetime_ps": 82, "percent_of_heat": 1.0}, {"branch": 2, "at": "q = (1/17, 0, 1/7)", "equivalent_wavevectors": 8, "frequency_cm-1": 14, "speed_km_per_s": 2.1, "lifetime_ps": 61, "percent_of_heat": 0.9}], "heat_capacity_weighted_anharmonic_linewidth_percent_of_frequency": 1.7, "cubic_forces_at_classical_thermal_displacements_percent_of_harmonic": 14, "four_phonon_percent_of_heat_carrying_phonons_scattering": 11, "tunnelling_percent_of_conductivity": 2}, "structure": {"origin_choice": 2, "cell": {"a": 3.85, "c": 9.156}, "sites": [["Tm", "2c", 0.25, 0.25, 0.1155], ["O", "2a", 0.75, 0.25, 0], ["I", "2c", 0.25, 0.25, 0.6786]], "relaxed_in": "r²SCAN+rVV10", "starting_structure": "a measured one from the Crystallography Open Database"}, "ground_state": {"method": "r²SCAN+rVV10", "program": "our DFT code", "energy_above_hull_meV_per_atom": 0, "magnetic_order_without_4f_moments": "none"}, "notes_on_the_results": {"notes": ["The conductivity would be 16% higher without four-phonon scattering, and 7% lower in the relaxation-time approximation.", "Our own correction for the longest sound waves, which phono3py's mesh samples poorly, gives 6% of the conductivity.", "By the fitted force constants, the lowest optical mode at Γ is 55 cm⁻¹, moving the atoms mostly perpendicular to c, with 100% of its kinetic energy on I; and the lowest mode of the waves that double the cell, at Z, is 16 cm⁻¹, moving the atoms mostly perpendicular to c, with 64% of its kinetic energy on Tm and 31% on I. Under 40 cm⁻¹ the fit can be off by tens of cm⁻¹, and can hide a weak instability. A mode can be low because its atoms are heavy, so these shares needn't show which atom is held most loosely.", "A separate calculation of its harmonic spectrum, by frozen waves, found no imaginary mode at its own wavevectors.", "The remaining notes are on the crystal's structure and ground state.", "Learned potentials relaxed some other structures of this formula and put them higher, and DFT didn't calculate them, so one may still be lower.", "The ground state's band edges weren't searched for again with spin–orbit coupling, so its gap with that may be too wide."]}, "run_times": {"this_property": ["Drawing of randomly displaced supercells: 1 s on 4 vCPUs (AMD EPYC).", "Our DFT code, r²SCAN+rVV10 single point, 112 runs: from 13 s (18 atoms, 12 k-points) to 30 s (30 atoms, 2×2×2 k-mesh) on 4 vCPUs (AMD EPYC), summing to 39 min.", "Our DFT code, r²SCAN DFPT permittivity and Born charges with their ground state (6 atoms, 72 k-points, 480-point k-mesh for the field's response in a reduced basis, 1,536-point k-mesh for the sum of the electric susceptibility): 4.3 min on 4 vCPUs (AMD EPYC).", "phono3py and FourPhonon, phonon Boltzmann transport with three-phonon scattering and randomly sampled four-phonon processes, after a fit of force constants to given forces (6 atoms, 2,023 three-phonon q-points): 5.9 min on 16 vCPUs (AMD EPYC).", "Together these used 4.5 vCPU-hours."]}}